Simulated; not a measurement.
{"formula": "MgGa2S4", "space_group": "I-4", "property": "Bader charges", "method": {"name": "r²SCAN, with Bader's analysis of the density", "program": "our DFT code", "known_error": "In our tests on over 100 crystals, our DFT code's and VASP's mean charges of an element differed by 0.01 e in the median, and by about 0.3 e at most, in perchlorates, where our DFT code's match a calculation with all the electrons."}, "notes": ["A Bader charge is not an oxidation state: in a salt it's usually smaller, and in an alloy it also counts how the atoms share the space.", "Our own script averages the atoms' charges, and gives any maximum of the density on a bond between two like atoms of a non-metal or metalloid to those atoms.", "The remaining notes are on the crystal's structure and ground state.", "The gap in r²SCAN is typically 20 to 30% too narrow, by our tests."], "structure": {"cell": {"a": 5.519, "c": 10.216}, "sites": [["Mg", "2a", 0, 0, 0], ["Ga", "2b", 0, 0, 0.5], ["Ga", "2c", 0, 0.5, 0.25], ["S", "8g", 0.2345, 0.239, 0.3682]], "relaxed_in": "r²SCAN", "starting_structure": "a calculated one from the Alexandria database"}, "values": {"mean_charges_e": {"Mg": 1.68, "Ga": 1.32, "S": -1.08}, "mean_basin_volumes_Å3": {"Mg": 6.4, "Ga": 12.5, "S": 31.0}}, "ground_state": {"method": "r²SCAN", "program": "our DFT code", "energy_above_hull_meV_per_atom": 6, "magnetic_order": "none"}, "notes_on_the_results": {"notes": ["The remaining notes are on the crystal's structure and ground state.", "The crystal lies 6 meV per atom above another structure of this formula, one from the Materials Project in space group C2/c."]}, "run_times": {"this_property": ["Our DFT code, r²SCAN single point with Bader charges (7 atoms, 245 k-points): 11 s on 4 vCPUs (AMD EPYC)."]}}